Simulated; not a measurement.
{"formula": "Zr2Ti2GeSi", "space_group": "P4mm", "property": "surface energy and work function", "of": {"face": "(1 0 1)", "terminations": ["Ti, with GeSi at 0.84 Å, Ti at 1.70 Å and Zr at 2.16 Å beneath it as cut", "Zr, with Zr at 0.74 Å and Ti at 1.20 Å beneath it as cut"]}, "method": {"name": "r²SCAN on a slab", "program": "dft", "known_error": "In our r²SCAN tests on four faces of Fe and Ni, work functions were 0.25 to 1.0 eV too low, and Fe's mean surface energy matched measurement; other magnets' are untested."}, "notes": ["The slab was started in the crystal's magnetic order, and no other was tried at the face.", "The surface stress is rough: in our test on one face of a metal, it went from 0.8 to 1.9 N/m with the mesh and the thickness.", "The moments are sizes, for each element's outermost atoms, however deep those lie. Each is within a sphere whose radius is about 0.4 of its atom's shortest bond, so a change in that bond at the face changes the value by that alone.", "The cut breaks 12.6 Zr–Ti (3.23 to 3.30 Å), 9.4 Zr–Ge (2.81 to 2.85 Å), 6.3 Ti–Ti (2.70 Å), 6.3 Zr–Si (2.80 Å), 6.3 Zr–Zr (3.41 Å), 3.1 Ti–Ge (2.72 Å) and 3.1 Ti–Si (2.68 Å) bonds per nm², for the two new faces together.", "The slab's two sides differ, so its energy and stress are their means, and any pair of numbers is in the order of the terminations.", "The slab is bare and stoichiometric. A learned potential (PET-OMat) chose its cut and starting positions, from which r²SCAN relaxed it, with its middle held. A reconstruction may have been missed, and no other thickness was tried.", "The remaining notes are on the crystal's structure and ground state.", "r²SCAN can give a metal moments that are too large, or that the real one lacks, and can choose the wrong order."], "caution": "The crystal's structure or ground state is in some doubt; see the notes after the results.", "structure": {"cell": {"a": 3.823, "c": 7.384}, "sites": [["Zr", "1a", 0, 0, 0], ["Zr", "1b", 0.5, 0.5, 0.2823], ["Ti", "2c", 0.5, 0, 0.6472], ["Ge", "1a", 0, 0, 0.3857], ["Si", "1b", 0.5, 0.5, 0.9016]], "relaxed_in": "r²SCAN", "starting_structure": "a calculated one from the Open Quantum Materials Database", "slab": {"atoms": 24, "thickness_A": 13.6, "surface_cell": {"a": 3.82, "b": 8.31, "gamma": 90.0}}}, "values": {"mean_surface_energy_J_per_m2": 2.31, "work_function_eV": [3.53, 3.36], "mean_tensile_surface_stress_averaged_over_directions_N_per_m": 1.1, "outer_atoms_move_out_from_slab_middle_A": [{"Ti": -0.14}, {"Zr": -0.26}], "moment_within_spheres_of_topmost_atoms_μB": [{"Ti": 0.94}, {"Ti": 0.88}], "their_moment_within_spheres_in_the_crystal_μB": [{"Ti": 0.68}, {"Ti": 0.68}]}, "ground_state": {"method": "r²SCAN", "program": "dft", "energy_above_hull_meV_per_atom": 16, "magnetic_order": "ferromagnetic", "kind_of_order_is_decided_in_this_method": false}, "notes_on_the_results": {"notes": ["Another cut of this face gives 2.38 J/m², as the mean of its two sides.", "The remaining notes are on the crystal's structure and ground state.", "The magnetic order is undecided, since the lowest states are too close to rank with confidence."]}, "run_times": {"this_property": ["The learned potential PET-OMat, first guess at the structure, which DFT may not use (6 atoms): 16 s on 4 vCPUs (Intel Xeon).", "The learned potential PET-OMat, screening and relaxations of candidate slabs, 3 runs (at most 96 atoms): from 27 s (1 face) to 1.8 min (12 faces) on 16 vCPUs (Intel Xeon), summing to 2.7 min.", "r²SCAN relaxation in a fixed cell, 5 runs (spin-polarised, cell with vacuum): from 21 s (12 atoms, 100 k-points, 5 steps) to 7.1 min (48 atoms, 30 k-points, 8 steps) on 16 vCPUs, summing to 12 min.", "r²SCAN single point, 8 runs (spin-polarised): from 11 s (6 atoms, 2,025 k-points) to 11 min (48 atoms, 60 k-points, cell with vacuum) on 16 vCPUs, summing to 21 min.", "Together these used 9.7 vCPU-hours.", "These runs were for 4 cuts of its faces together."]}}